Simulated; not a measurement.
{"formula": "Ta2NbMo8", "space_group": "C2/m", "property": "plasma frequency and Fermi velocity", "method": {"name": "r²SCAN", "program": "The DFT code and BoltzTraP2 26.3.1", "known_error": "In our tests on 28 metals, its plasma frequencies missed the measured ones by 13% in the median and were mostly too high, most of all in the magnets Fe and FeSn, at 1.7 and 2.6 times the measured."}, "notes": ["BoltzTraP2 interpolated the bands from 2732 irreducible k-points. The sums over the Fermi surface are at 300 K, without spin–orbit coupling. The plasma frequency is Drude's, unscreened. All electrons are taken to have one mean free path λ, which isn't calculated. Correlations that make electrons heavier are left out."], "caution": "Some of these results are doubtful; see the notes after them.", "structure": {"cell": {"a": 16.27, "b": 3.187, "c": 7.134, "beta": 105.51}, "sites": [["Ta", "4i", 0.2735, 0, 0.3584], ["Nb", "2a", 0, 0, 0], ["Mo", "4i", 0.0894, 0, 0.4531], ["Mo", "4i", 0.1804, 0, 0.9127], ["Mo", "4i", 0.3638, 0, 0.819], ["Mo", "4i", 0.4544, 0, 0.2768]], "relaxed_in": "r²SCAN", "starting_structure": "a calculated one from the Alexandria database"}, "values": {"plasma_frequency_eV": 6.52, "rms_fermi_velocity_1e5_m_per_s": 7.38, "resistivity_times_mean_free_path_1e-16_ohm_m2": 9.14, "lowest_plasma_frequency_eV": 6.02, "highest_plasma_frequency_eV": 6.85, "resistivity_times_mean_free_path_along_best_axis_1e-16_ohm_m2": 8.56, "resistivity_times_mean_free_path_along_worst_axis_1e-16_ohm_m2": 10.4}, "ground_state": {"method": "r²SCAN", "program": "dft", "energy_above_hull_meV_per_atom": 26, "magnetic_order": "none"}, "notes_on_the_results": {"notes": ["The plasma frequency is 6.85 eV along b, 6.66 at 21° from c and 6.02 at 21° from the normal to the bc plane, with a root mean square of 6.52.", "The resistivity times λ is 8.56 × 10⁻¹⁶ Ω m² along b, 8.67 at 19° from c and 10.4 at 19° from the normal to the bc plane, with a harmonic mean of 9.14.", "These figures aren't quite converged: between the two densest k-meshes that were used, the lowest, the middle and the highest plasma frequency differ by 0.41, 0.28 and 0.23 eV, and their root mean square by 5%.", "A check of the slopes at some points suggests that the interpolation makes the plasma frequency about 3% too low."]}, "run_times": {"this_property": ["r²SCAN single point with band energies, 9 runs (11 atoms, 288 k-points): from 16 s (bands at 128 k-points) to 65 s (bands at 911 k-points) on 16 vCPUs, summing to 6.1 min.", "BoltzTraP2, band interpolation and Boltzmann transport, 4 runs (11 atoms, 10 bands): from 9 s (128 irreducible k-points) to 43 s (2,732 irreducible k-points) on 4 vCPUs (Intel Xeon), summing to 78 s.", "Together these used 1.7 vCPU-hours."]}}